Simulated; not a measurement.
{"formula": "TiIrGa", "space_group": "P-62m", "property": "optical response and colour of a metal", "method": {"name": "r²SCAN", "program": "dft", "known_error": "In our tests on 21 metals, its reflectance near 633 nm missed the measured one by 4 percentage points in the median, but by 19 to 28 in copper, TiN and AuAl₂, and in an earlier test by 38 in VN."}, "notes": ["The spectrum is that of independent particles, without local fields or spin–orbit coupling. The free electrons' damping isn't calculated, but taken as 0.1 eV. The transitions between bands are smeared by 0.1 eV, and their lifetimes, which would smooth peaks and dips, are left out.", "A reflectance is a flat surface's at normal incidence, and the colour is that of its mirror reflection in daylight. They and ε are means over polarisations. The film is free-standing and has that mean ε, and the sunlight is AM1.5G. The sphere is far smaller than the wavelength, and a value for a range is a mean over photon energy. The dip is the lowest clear local minimum from 390 to 750 nm, and its place is only rough."], "caution": "Some of these results are doubtful; see the notes after them.", "structure": {"cell": {"a": 7.228, "c": 2.981}, "sites": [["Ti", "3f", 0.38, 0, 0], ["Ir", "1a", 0, 0, 0], ["Ir", "2d", "1/3", "2/3", 0.5], ["Ga", "3g", 0.7114, 0, 0.5]], "relaxed_in": "r²SCAN", "starting_structure": "a calculated one from the Alexandria database"}, "values": {"unscreened_plasma_energy_of_free_electrons_eV": null, "polarisation_of_plasmon_and_onset": "none, as they are those of the mean ε", "lowest_plasmon_eV": null, "interband_onset_eV": null, "reflectance_percent": {"450 nm": 56, "550 nm": 57, "633 nm": 58, "650 nm": 58}, "permittivity_at_633_nm": {"ε1": 16, "ε2": 34}, "dip_in_reflectance": {"wavelength_nm": 410, "reflectance_percent": 47}, "interband_ε2": {"0.5 eV": 7.9, "0.75 eV": 11, "1 eV": 15, "1.25 eV": 23, "1.5 eV": 24, "2 eV": 32, "3 eV": 16, "5 eV": 14}, "colour_CIELAB": {"L*": 80, "a*": -2, "b*": 2, "C*": 3}, "sunlight_absorbed_by_an_opaque_piece_percent": 45, "daylight_through_a_10_nm_film_percent": 13, "width_of_hyperbolic_range_eV": 0.0, "absorption_of_a_small_sphere_in_water_um2_per_um3": {"400 to 700 nm": 9.4, "700 to 1350 nm": 1.9}, "mean_interband_ε2_from_800_to_2500_nm": 16}, "ground_state": {"method": "r²SCAN", "program": "dft", "energy_above_hull_meV_per_atom": 0, "magnetic_order": "none"}, "notes_on_the_results": {"notes": ["In this method it is a semimetal, whose few free carriers depend on how the Fermi level is smeared. Their plasma energy comes out about 1.4 eV (1.5 across c and 1.1 along c), which is too rough to count as a value, and the plasmon gets none either.", "Up to 8 eV, the mean ε₂ of the transitions between bands has local peaks of 35 at 1.9 eV and 21 at 3.3 eV. It is already over 1 at 0.3 eV, the lowest energy that is looked at, so no onset is given.", "The absorption of a small sphere of it in water has no strong, clear peak between 0.5 and 5 eV, but rises to 39 μm² per μm³ by 5 eV. The sphere's plasmon needs ε₁ near −3.5 and a small ε₂.", "From 3.57 eV to 4.62 eV, ε₁ is negative for one polarisation and positive for another, and that is the widest of several such stretches. But to count as hyperbolic it has to be larger in size than ε₂ in both, and no such range is 0.05 eV wide. Within that stretch it comes nearest at 4.32 eV, where ε is 4.0 + 16i across c and −4.3 + 16i along c."]}, "run_times": {"this_property": ["r²SCAN single point with independent-particle optics (9 atoms, 540 k-points, 72 empty bands, k·p interpolation between the k-points): 30 min on 4 vCPUs (AMD EPYC)."]}}